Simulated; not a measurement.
{"formula": "EuAsO2I", "space_group": "P2_1/m", "property": "magnetic ground state among collinear orders", "method": {"name": "r²SCAN", "program": "dft", "known_error": "On compounds whose moments are Eu's in our tests, it told rightly whether a magnet has a net moment or is an antiferromagnet in 40 of 65, gave a net moment to 25 of the 51 antiferromagnets, and gave moments to all 6 that have no magnetic order. Its competing phases and elements may have used any of our builds. Put on one zero, their energies agreed within 0.13 meV per atom in nine of ten, but about one magnetic run in fifty ended in another state."}, "notes": ["The moments are spins alone, and a site's is that within a sphere whose radius is about 0.4 of its atom's shortest bond.", "A label such as O2 counts that element's sites, in the structure's order.", "The values with spin–orbit coupling rest on a further run, with no atom moved and the spins started along c. All the others leave it out.", "r²SCAN can make the volume of a compound of divalent Eu 5% too small.", "r²SCAN puts europium's filled 4f states too high, so the real gap may be much wider than r²SCAN's.", "The ground state's two gaps alone don't show whether spin–orbit coupling has inverted the bands.", "With spin–orbit coupling a gap in r²SCAN is usually too narrow, unless the bands are inverted, so it needn't be nearer the real one than the gap without."], "caution": "Some of these results are doubtful; see the notes after them.", "structure": {"cell": {"a": 7.212, "b": 4.218, "c": 7.509, "beta": 103.45}, "sites": [["Eu", "2e", 0.0783, 0.25, 0.3169], ["As", "2e", 0.5883, 0.25, 0.3838], ["O", "2e", 0.4323, 0.25, 0.5454], ["O", "2e", 0.8254, 0.25, 0.5161], ["I", "2e", 0.2287, 0.25, 0.9341]], "relaxed_in": "r²SCAN", "starting_structure": "a calculated one from the Open Quantum Materials Database"}, "values": {"magnetic_order": "ferromagnetic", "kind_of_order_is_decided_in_this_method": false, "net_moment_μB_per_formula_unit": 7.0, "magnetisation_T": 0.73, "site_moments_μB": {"Eu": 6.73, "O2": -0.03}, "with_spin_orbit": {"sizes_of_spin_moments_μB": {"Eu": 6.7}, "net_spin_moment_μB_per_formula_unit": 6.98}, "without_it_on_the_same_k_points": {"sizes_of_spin_moments_μB": {"Eu": 6.73}, "net_spin_moment_μB_per_formula_unit": 7.0}, "list_of_orders": [{"order": "parallel spins", "energy_meV_per_magnetic_atom": 0}, {"order": "spins opposed in none of the Eu–Eu pairs at 3.84 Å, none at 5.09 Å and all at 6.42 Å", "energy_meV_per_magnetic_atom": 0.7}, {"order": "spins opposed in none of the Eu–Eu pairs at 3.84 Å, all at 5.09 Å and none at 6.42 Å", "energy_meV_per_magnetic_atom": 1.7}, {"order": "spins opposed in none of the Eu–Eu pairs at 3.84 Å, all at 5.09 Å and all at 6.42 Å", "energy_meV_per_magnetic_atom": 2.1}, {"order": "spins opposed in all of the Eu–Eu pairs at 3.84 Å, none at 5.09 Å and none at 6.42 Å", "energy_meV_per_magnetic_atom": 4.2}]}, "ground_state": {"method": "r²SCAN", "program": "dft", "energy_above_hull_meV_per_atom": 85}, "notes_on_the_results": {"notes": ["By their coarse meshes of k-points, the list's energies can be several meV off.", "The magnetic order is undecided, since the lowest states are too close to rank with confidence. One of them has opposed spins and no net moment, and the values are for another.", "This is the lowest state found from 11 collinear starts. The list's distances and energies, per Eu, are from rougher runs with fewer k-points, on the structure relaxed from parallel spins. With the full k-points, and relaxed only where that promised a gain, the best other state lies 0.7 meV per Eu higher. The list leaves out further states, from +3.4 up."]}}